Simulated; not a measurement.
{"what": "the Sb 3d, O 1s and Si 2p XPS lines at a defect", "defect": "a dangling bond on Si, backed by two Si and one O", "passivant": "Sb in place of the Si", "place": "0.5 Å into the Si from interface 1, the upper (001) face of Si under HfO₂", "stack": "HfO₂ on Si(001)", "series": ["XPS lines: one dangling bond's passivants (at H113, a dangling bond on Si, backed by two Si and one O) in a stack of HfO₂ on Si(001), by the passivant", "XPS lines: Sb in place of the Si on the dangling bonds in a stack of HfO₂ on Si(001)"], "model": "The clean cell has 237 atoms and is 10.9 × 10.9 Å in the plane. It repeats 17 Å of Si and 14 Å of amorphous HfO₂, with no vacuum. The cell is a periodic stack of 17 Å of Si(001), at its own r²SCAN lattice in the plane, and 14 Å of amorphous HfO₂, of about 10.0 g/cm³. The channel's two faces have 24 Si–O and 4 Si–H bonds, and 2 Si–Si between their own atoms. The film has just enough oxygen to close every shell. The learned potentials NEP89 and PET-MAD melted the film and cooled it over about 160 ps, with restraints that kept the faces' chosen bonds, the layers and a small dipole, and kept it from crystallising. It was chosen from several such quenches for a clean gap and a weak field in the channel, in r²SCAN. r²SCAN made and undid 24 defects in it, to let it settle, and relaxed its atoms and its period. A real interface has many local structures, and this is only one model.", "method": "XPS binding energies by ΔSCF in VASP 6.6.1, with plane waves to 420 eV and PAW potentials, in the screened hybrid HSE06, the meta-GGA r²SCAN and the GGA PBEsol, each self-consistent. A binding energy is the total energy with one core electron taken from one atom, less the ground state's, with the atoms held. The valence electrons relax about the hole. The hole is spherical and has no spin, and the other core electrons are frozen, so there are no multiplets, spin–orbit splittings, satellites or widths. The structures were relaxed beforehand in our DFT code's HSE06. The runs have the one k-point (¼, ¼, ¼). The electron leaves the cell, and the hole's periodic images are removed by this study's own solution of Komsa and Pasquarello's model, with the layers' calculated optical permittivities. That leaves a lone hole at its nearest interface, with the thick layer on each side going on for ever, and with any layer of under 8.5 Å between them as it is. No layer has free carriers. The defect has the lowest form that a search found near its site, from starts that were built by rule or proposed by learned potentials. It's named as it was built, and its bonds show what it became. Only a few of the added and near atoms have a hole. Most near ones were picked for a bond to an added atom or for the largest change of their potential in our DFT code, so they aren't typical. Each charge has the spin that a search for lower electronic states found in our DFT code, and keeps it with the hole. Of the charges that stayed at the defect, those given are up to three that HSE06 has lowest as the Fermi level crosses the gap of Si, with the one at its top, and the neutral one of a bare O vacancy. None under −4 was tried, and those over +4 only for some impurities and added protons. The defect's own images are removed by that model too, with static permittivities, and its cell is lined up with the clean stack at the far atoms. The PAW files are H, Hf_sv_GW, O, Sb_d_GW and Si_GW. VASP's warning from BRMIX comes once, as a charged cell's run starts from neutral atoms' densities, and is harmless there. Where mixing didn't settle, a run went on by direct minimisation, and any error from FEXCP is that first try's.", "known_errors": "Against measurements, this study's HSE06 values (r²SCAN's at metals) were off on average by 0.32 eV (28.4%) in 55 shifts of atoms at interfaces or defects (with the right sign in 50 of the 51 of 0.3 eV or more), 0.33 eV (12.1%) in 16 shifts between layers (with the right sign in 16 of the 16 of 0.3 eV or more) and 0.42 eV (42% of a typical shift of 1 eV) in 38 lines counted from another element's or from a metal's Fermi level. Our marks are 25% with nine right signs in ten for each of the first two groups, and 0.5 eV for the third. By those, the first misses. Without GeO₂'s values, whose miss led us to change Ge's PAW file, the first group was 0.29 eV (26.6%) off, and the first misses. 49 more measured values have no calculated one. A measured peak's assignment to a bonding is itself often inferred, and some were measured on another shell, as Ga's and Ge's 3d. Of the shifts in the first two groups, O's 12 were 0.50 eV (32.1%) off; Si's 36 were 0.20 eV (10.8%) off. As a test of the frozen core, HSE06's shifts between gas molecules were set against all-electron ΔSCF in PySCF: Sb 3d was, in one shift, 0.10 eV (3%) too large; O 1s was, on average over 15 shifts, 0.02 eV (1%) off; Si 2p was, on average over 5 shifts, 0.26 eV (12%) too large. In r²SCAN, a cell of twice the area moved six shifts in three clean stacks by up to 0.04 eV (4% of a shift of 1 eV), and a 4 × 4 mesh of k-points by up to 0.01. A shift between two layers includes this model's interface dipole. Its error can only be judged from the band offsets, which have the functional's own error too. In our DFT code's HSE06 its barrier for holes from Si into amorphous HfO₂, as a mean over its interfaces, is 0.20 eV (8%) under the median of 6 laboratories' measurements, which span 0.6 eV. Over this study's defects the size checks average 0.02, 0.03 and 0.07 eV at charges 0, ±1 and ±2 (about 9, 3 and 6% of the initial-state changes), though far-reaching forms have none. At ±3 and ±4, where few have one, the correction for the defect's images averages 0.4 eV (25%). No higher charge has one, so those are the least sure. ", "conventions": "A shift is positive where the binding energy is higher, and counts from a layer's mean line in the clean stack: O 1s from that of the amorphous HfO₂ and Si 2p from that of the Si. A mean line is that of the layer's regular inner atoms, with their mean initial state and the mean screening of up to three of them. A shift's initial-state part is that of the core's Kohn–Sham level in the ground state, and its final-state part is the rest, which comes from how the hole is screened. Each binding energy is calculated as a difference from the same line in a gas, and put on an absolute scale by the measured O 1s at 539.9 eV in H₂O (as given in Huang, J. Chem. Theory Comput., 20, 7990, 2024) and Si 2p at 107.3 eV in SiH₄ (as given in Ozaki, arXiv:1607.05544, 2016). A shift uses no measured value. The valence edge of Si is its bulk's, at the layer's middle in the clean stack, in each functional's own bands, and a crystal's includes spin–orbit coupling. Its distance from this cell's last filled level is our DFT code's, with r²SCAN's for PBEsol. A measurement from the Fermi level is higher by that level's height over the edge. An IAO charge is an atom's charge in our DFT code's intrinsic atomic orbitals, in HSE06, without the hole. Atoms keep their numbers in the clean stack. A depth counts from the plane that divides two layers, which an interface's own atoms can lie on either side of. Interface 1 is the upper (001) face of Si under HfO₂. Interface 2 is the lower (001) face of Si under HfO₂. Added atoms follow the last. A change is an atom's binding energy with the defect, less its own in the clean stack. Places in Å count from the defect's centre, with z across the layers.", "mean_lines_of_the_clean_stack": [{"line": "Si 2p", "layer": "Si", "inner_atoms": 72, "of_which_a_hole_counts_in_the_mean": 1, "shift_eV": "the zero", "Si 2p binding energy from the valence edge of Si, eV": {"HSE06": 99.17, "r²SCAN": 99.31, "PBEsol": 99.63}, "standard_deviation_of_their_initial_state_shifts_in_PBEsol_eV": 0.08, "slope_of_the_layer's_initial_state_shifts_along_z_in_PBEsol_eV_per_nm": 0.1, "part of the line that is screening by the other layers, in the continuum model, eV": 0.02}, {"line": "O 1s", "layer": "amorphous HfO₂", "inner_atoms": 57, "of_which_a_hole_counts_in_the_mean": 3, "shift_eV": "the zero", "O 1s binding energy from the valence edge of Si, eV": {"HSE06": 529.99, "r²SCAN": 530.26, "PBEsol": 530.58}, "standard_deviation_of_their_initial_state_shifts_in_PBEsol_eV": 0.27, "slope_of_the_layer's_initial_state_shifts_along_z_in_PBEsol_eV_per_nm": 0.28, "part of the line that is screening by the other layers, in the continuum model, eV": -0.06}], "the_same_atoms_in_the_clean_stack": [{"atom": "O107", "place": "0.1 Å into the amorphous HfO₂ from interface 1", "bonds_angstrom": {"Si101": 1.66, "Si102": 1.666}, "bond_angles_degrees": [141], "iao_charge": -0.89, "O 1s shift, eV": {"HSE06": 0.99, "r²SCAN": 1.05, "PBEsol": 0.89}, "parts_of_PBEsol's_shift_eV": {"initial_state": 0.81, "final_state": 0.08}}, {"atom": "Si94", "place": "1.9 Å into the Si from interface 1", "bonds_angstrom": {"Si97": 2.313, "Si86": 2.327, "Si102": 2.358, "Si81": 2.361}, "iao_charge": -0.15, "Si 2p shift, eV": {"HSE06": -0.13, "r²SCAN": -0.13, "PBEsol": -0.14}, "parts_of_PBEsol's_shift_eV": {"initial_state": -0.24, "final_state": 0.1}}], "with_the_defect": [{"charge": "0", "net_spin_moment_mu_B": 0, "Fermi levels at which our DFT code's HSE06 has it lowest of the charges that stayed at the defect, in eV over the valence edge of Si where that layer comes nearest, in a gap of 1.13 eV": [0.0, 1.13], "place": "0.1 Å into the Si from interface 1", "new_bonds_angstrom": {"Si93–Sb238": 2.61, "Si94–Sb238": 2.62, "O107–Sb238": 2.02}, "atoms_with_a_hole": [{"atom": "Sb238", "which": "added", "place": "0.1 Å into the Si from interface 1", "bonds_angstrom": {"O107": 2.018, "Si93": 2.61, "Si94": 2.616}, "bond_angles_degrees": [95, 98, 102], "iao_charge": 0.61, "Sb 3d binding energy from the valence edge of Si, less that of gaseous SbH₃ from the vacuum, eV": {"HSE06": -7.11, "r²SCAN": -6.95, "PBEsol": -6.83}}, {"atom": "O107", "which": "bonded to the added Sb", "place": "0.3 Å into the amorphous HfO₂ from interface 1", "bonds_angstrom": {"Si101": 1.637, "Sb238": 2.018}, "bond_angles_degrees": [144], "iao_charge": -0.91, "O 1s shift, eV": {"HSE06": 0.21, "r²SCAN": 0.26, "PBEsol": 0.14}, "parts_of_PBEsol's_shift_eV": {"initial_state": 0.49, "final_state": -0.35}, "change_eV": {"HSE06": -0.79, "r²SCAN": -0.8, "PBEsol": -0.75}, "parts_of_PBEsol's_change_eV": {"initial_state": -0.32, "final_state": -0.43}}, {"atom": "Si94", "which": "bonded to the added Sb", "place": "2.0 Å into the Si from interface 1", "bonds_angstrom": {"Si97": 2.315, "Si86": 2.324, "Si81": 2.36, "Sb238": 2.616}, "iao_charge": -0.13, "Si 2p shift, eV": {"HSE06": 0.0, "r²SCAN": -0.02, "PBEsol": -0.03}, "parts_of_PBEsol's_shift_eV": {"initial_state": -0.03, "final_state": 0.0}, "change_eV": {"HSE06": 0.13, "r²SCAN": 0.12, "PBEsol": 0.11}, "parts_of_PBEsol's_change_eV": {"initial_state": 0.21, "final_state": -0.1}}], "near_atoms_angstrom": {"Sb238": [0.0, 0.0, 0.0], "O107": [-1.32, -1.48, 0.35], "Si93": [-1.33, 1.56, -1.62], "Si94": [1.36, -1.19, -1.89], "O139": [0.22, -1.63, 2.72], "Si101": [-2.35, -2.53, -0.38], "O177": [-1.91, 0.49, 2.86], "O108": [2.71, -2.1, 0.84], "O227": [2.69, 0.31, 2.61], "O199": [0.62, 1.25, 3.5], "Si97": [2.44, -2.8, -0.63], "Si103": [-2.76, 2.71, -0.1], "Si85": [-2.63, 0.18, -3.05], "Hf236": [1.35, -3.19, 2.13], "O106": [1.3, -3.91, 0.02], "O114": [-2.16, 3.25, 1.33], "Si88": [0.11, 2.89, -2.99]}, "PBEsol's initial-state changes of the near atoms' lines, with no hole, eV": {"O107 1s": -0.32, "Si93 2p": 0.14, "Si94 2p": 0.21, "O139 1s": 0.03, "Si101 2p": -0.18, "O177 1s": 0.04, "O108 1s": 0.02, "O227 1s": 0.02, "O199 1s": 0.0, "Si97 2p": -0.01, "Si103 2p": -0.04, "Si85 2p": 0.01, "Hf236 4f": 0.01, "O106 1s": 0.0, "O114 1s": 0.0, "Si88 2p": 0.0}}], "agreement_of_the_functionals_on_the_changes": {"margin": 0.1, "all methods": {"on_each_atom's_sign": {"agree": 2, "disagree": 0}, "on_each_pair's_order": {"agree": 1, "disagree": 0}}, "r²SCAN against HSE06": {"on_each_atom's_sign": {"agree": 2, "disagree": 0}, "on_each_pair's_order": {"agree": 1, "disagree": 0}, "mean_difference": -0.01, "mean_absolute_difference_as_percent_of_the_mean_size": 2.2, "mean_absolute_difference_in_changes_between_atoms_as_percent_of_their_mean_size": 0.0}, "PBEsol against HSE06": {"on_each_atom's_sign": {"agree": 2, "disagree": 0}, "on_each_pair's_order": {"agree": 1, "disagree": 0}, "mean_difference": 0.01, "mean_absolute_difference_as_percent_of_the_mean_size": 6.5, "mean_absolute_difference_in_changes_between_atoms_as_percent_of_their_mean_size": 6.5}}, "median minutes for one hole on 32 CPUs, with each functional starting from the last one's orbitals": {"PBEsol": 7.1, "r²SCAN": 7.4, "HSE06": 36.5}, "run_times": ["single points of the ground state in VASP, in PBEsol, then r²SCAN, then HSE06, 2 runs (236 to 237 atoms): 3,259 to 4,117 s each on 32 vCPUs (AMD EPYC).", "single points with a core hole in VASP, in PBEsol, then r²SCAN, then HSE06, 9 runs (236 to 237 atoms): 2,179 to 7,374 s each on 32 vCPUs (AMD EPYC, Intel Xeon)."]}